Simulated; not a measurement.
{"formula": "Tl2ScInI6", "space_group": "R3", "property": "Bader charges", "method": {"name": "r²SCAN+rVV10, with Bader's analysis of the density", "program": "our DFT code", "known_error": "In our tests on over 100 crystals, our DFT code's and VASP's mean charges of an element differed by 0.01 e in the median, and by about 0.3 e at most, in perchlorates, where our DFT code's match a calculation with all the electrons."}, "notes": ["A Bader charge is not an oxidation state: in a salt it's usually smaller, and in an alloy it also counts how the atoms share the space.", "Our own script averages the atoms' charges, and gives any maximum of the density on a bond between two like atoms of a non-metal or metalloid to those atoms.", "The values leave out spin–orbit coupling.", "The remaining notes are on the crystal's structure and ground state.", "The gap of a halide in r²SCAN+rVV10 is typically 25 to 35% too narrow, by our tests."], "values": {"mean_charges_e": {"Tl": 0.63, "Sc": 1.8, "In": 0.66, "I": -0.62}, "mean_basin_volumes_Å3": {"Tl": 35.7, "Sc": 11.5, "In": 30.3, "I": 50.4}}, "structure": {"cell": {"a": 8.499, "c": 20.13}, "sites": [["Tl", "3a", 0, 0, 0], ["Tl", "3a", 0, 0, 0.4773], ["Sc", "3a", 0, 0, 0.6948], ["In", "3a", 0, 0, 0.2034], ["I", "9b", 0.0314, 0.4143, 0.4418], ["I", "9b", 0.0725, 0.6929, 0.2759]], "relaxed_in": "r²SCAN+rVV10", "starting_structure": "a calculated one from the Alexandria database"}, "ground_state": {"method": "r²SCAN+rVV10", "program": "our DFT code", "energy_above_hull_meV_per_atom": 56, "magnetic_order": "none"}, "run_times": {"this_property": ["Our DFT code, r²SCAN+rVV10 single point with Bader charges (10 atoms, 98 k-points): 66 s on 4 vCPUs (Intel Xeon)."]}}